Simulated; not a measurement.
{"formula": "Sr6YRh(BO3)6", "space_group": "R-3", "property": "point defect", "of": {"defect": "O vacancy", "site": ["O", "18f", 0.0071, 0.2631, 0.1873]}, "method": {"name": "r²SCAN supercell at one k-point, searched from several starting structures in PBEsol, corrected for its size, and set against HSE06's band edges", "program": "VASP 6.6.1, with our DFT code for the band edges and the permittivity, and pydefect 0.10.1 for the correction", "known_error": "Seven anion vacancies' levels were 0.6 eV from measured ones on average; formation energies were 0.5 eV off for Schottky and Frenkel pairs, nearly all in halides, and a like calculation of neutral oxygen vacancies was 0.8 eV off."}, "notes": ["The remaining notes are on the crystal's structure and ground state.", "In our tests on compounds of Rh, Ir, Pd, Pt or Au with oxygen or a halogen, the gap in r²SCAN was typically 30 to 50% narrower than HSE06's, which may itself be too wide."], "caution": "Some of these results are doubtful; see the notes after them.", "structure": {"cell": {"a": 12.231, "c": 9.116}, "sites": [["Sr", "18f", 0.0427, 0.4708, 0.3034], ["Y", "3a", 0, 0, 0], ["Rh", "3b", 0, 0, 0.5], ["B", "18f", 0.0562, 0.1928, 0.2408], ["O", "18f", 0.0071, 0.2631, 0.1873], ["O", "18f", 0.0322, 0.8726, 0.1534], ["O", "18f", 0.0419, 0.1631, 0.3895]], "relaxed_in": "r²SCAN", "starting_structure": "a calculated one from the Materials Cloud three-dimensional crystals database, as copied in the data set Massive Atomic Diversity"}, "values": {"host_band_gap_eV": 4.39, "stable_charges": [2, 1, 0], "further_charges_may_be_stable": true, "transition_levels": [{"charges": "+2/+1", "above_valence_band_eV": 2.1, "below_conduction_band_eV": 2.29}, {"charges": "+1/0", "above_valence_band_eV": 3.83, "below_conduction_band_eV": 0.56}], "formation_energy_with_fermi_level_at_valence_band_top_eV": {"+2": -1.48, "+1": 0.62, "0": 4.45}, "formation_energy_with_fermi_level_in_mid_gap_eV": 2.82, "growth_for_these_energies": {"favours_the_defect": "most", "chemical_potentials_from_elements_at_0_K_eV": {"O": -1.89}, "in_equilibrium_with": ["elemental Rh", "solid Sr₃(BO₃)₂ from the Materials Project", "solid SrB₂O₄ (structure by analogy)", "solid YBO₃ (structure by analogy)"]}, "opposite_growth": {"chemical_potentials_from_elements_at_0_K_eV": {"O": -1.1}, "in_equilibrium_with": ["O₂ gas at 1000 K and 1 bar"], "adds_to_formation_energy_eV": 0.79}, "unpaired_electrons": {"+2": 0, "+1": 1, "0": 0}}, "ground_state": {"method": "r²SCAN", "program": "our DFT code", "energy_above_hull_meV_per_atom": 0, "magnetic_order": "none"}, "notes_on_the_results": {"notes": ["Charges from +2 to 0 were calculated, in a supercell of 128 atoms whose images lie 12.2 Å apart. There, at one mean-value k-point, away from Γ, VASP relaxed seven defect structures with PBEsol, and then, with r²SCAN, the best at each charge that the defect held. A relaxation stops, often at its first step in the second functional, once it is predicted to gain under 4 meV more in the first or 8 meV in the second, and that gain is counted. One that runs out of steps may have up to 50 meV left. The size correction (after Kumagai and Oba) uses a static permittivity of 10.1 to 10.3 by axis. Of three sites it is on the one that is lowest at a charge of +2, by 0.28 and 0.87 eV in PBEsol. Its other charges were started only there, and on another site its levels may differ.", "Aligned by the mean electrostatic potential, HSE06's valence-band top lies 1.10 eV below r²SCAN's, and its conduction-band bottom 0.54 eV above r²SCAN's, whose gap is 2.75 eV with the supercell's settings. Unless it is said below, a deep level stays put while those edges move, so its depth changes by that edge's shift.", "At a charge of +2, its nearest B (at first 1.36 Å away) moves about 0.6 Å outwards. At a charge of +1, with one unpaired electron and 81% of the atoms' spin on one Rh, one O atom nearby moves 2.1 Å, into the empty site (so that the vacancy is then on that atom's site), and then has 1 B at 1.34 Å. At a charge of 0, its nearest B (at first 1.36 Å away) moves about 0.1 Å inwards.", "At a charge of +2 the defect can capture an electron from the conduction-band bottom, which frees 2.29 eV. Its luminescence isn't settled, since with the atoms held the charge of +1 didn't stay on the defect, so these numbers are only for information. The atoms then rearrange, by 9.6 amu^½ Å in mass-weighted distance, and give 1.61 eV to phonons, so the emission peaks at 0.68 eV. Of that relaxation, 0.26 eV is the correction for the cell's size, mostly for the ions' polarisation beyond it. The motion and its forces are only those within the cell. An atom moves by 1.5 Å or more, so that distance is too long if a like site lies nearer. By the forces that set off that motion, the phonons' mean energy is 33 meV, and so the Huang–Rhys factor is 49. That makes the band 0.54 eV wide at half its height in the cold, and 0.72 eV at 300 K. The two states' parabolas cross 0.07 eV up, which is the classical barrier to capture without light. Any error in HSE06's gap passes into these energies.", "No run was made at a negative charge, since the search stops where PBEsol shows no level of the defect's own for more electrons, so such a state isn't ruled out.", "A separate search, for the crystal's neutral vacancies, which our DFT code relaxed from a learned potential's guesses, found this defect lower, with a formation energy at the valence-band top of 2.64 eV at a charge of 0, though perhaps on another site. So a stable charge or a level may be missing or wrong here.", "O₂ is taken as no richer than at 1000 K and 1 bar, and all else is at 0 K. With the Fermi level less than 0.74 eV above the valence-band top its energy is below zero, so it would form until it had pushed the Fermi level back.", "At a charge of +1 the vacancy has moved from the site that is named to a neighbouring one, which may be of another kind. Only the nearest neighbours are listed, so longer bonds may be left out. In such a compound of Rh, HSE06's gap may be too wide as well as too narrow, and the levels' depths err with it. The edges' error also passes into the formation energies of charged states, and of those with a shallow or localised carrier."]}, "run_times": {"this_property": ["Our DFT code, r²SCAN single point (32 atoms, 3×3×3 k-mesh): 12 s on 4 vCPUs (AMD EPYC).", "Our DFT code, HSE06 single point with band energies (32 atoms, 3×3×3 k-mesh, bands at 2 k-points): 1.7 min on 16 vCPUs (AMD EPYC).", "Our DFT code, r²SCAN single point with band energies (32 atoms, 4×4×4 k-mesh, bands at 4 k-points): 8 s on 16 vCPUs (AMD EPYC).", "Our DFT code, r²SCAN DFPT Γ-point phonons, permittivity and Born charges with their ground state (32 atoms, 54 k-points, further k-points of its own for the field's response): 95 s on 16 vCPUs (AMD EPYC).", "pydefect, finite-size charge corrections, 11 runs: 2 to 3 s each on 4 vCPUs (AMD EPYC), summing to 27 s.", "Its runs, timed or not, include those on the perfect crystal, and any on an element, but not those behind its hull of competing phases."]}}